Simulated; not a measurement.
{"formula": "Ag2InF6", "space_group": "P2_1/c", "property": "relaxed structure and formation energy", "method": {"name": "r²SCAN", "program": "dft", "known_error": "On oxides and halides in our tests, it missed measured formation enthalpies by 0.07 eV per atom and volumes by 1% on average. Its competing phases and elements may have used any of our builds. Put on one zero, their energies agreed within 0.13 meV per atom in nine of ten, but about one magnetic run in fifty ended in another state."}, "notes": ["The hull is built from a list of measured and predicted phases of these elements, in the same method. Most of those were relaxed by a learned potential and then loosely by DFT, which in a few left the potential's cell as it was.", "In our tests the cohesive energies of 22 transition metals missed by 0.4 eV per atom on average, and a compound carries its elements' errors in proportion.", "A label such as F1 counts that element's sites, in the structure's order.", "The formation energy is relative to fcc Ag, tetragonal In and F₂ molecules.", "Without a U, r²SCAN can turn an insulating oxide or halide with moments into a metal.", "r²SCAN can give a metal moments that are too large, or that the real one lacks, and can choose the wrong order."], "caution": "Some of these results are doubtful; see the notes after them.", "structure": {"cell": {"a": 5.787, "b": 5.429, "c": 10.761, "beta": 121.48}, "sites": [["Ag", "4e", 0.3223, 0.0689, 0.8053], ["In", "2a", 0, 0, 0], ["F", "4e", 0.0133, 0.1454, 0.1866], ["F", "4e", 0.2806, 0.7638, 0.6327], ["F", "4e", 0.3425, 0.1918, 0.0429]], "relaxed_in": "r²SCAN", "before_relaxation": {"source": "a calculated one from the Alexandria database", "space_group": "P2_1/c", "cell": {"a": 5.909, "b": 5.566, "c": 11.046, "beta": 122.19}, "sites": [["Ag", "4e", 0.3169, 0.0513, 0.8051], ["In", "2a", 0, 0, 0], ["F", "4e", 0.0139, 0.1627, 0.1806], ["F", "4e", 0.2906, 0.7498, 0.6404], ["F", "4e", 0.3346, 0.1898, 0.0325]]}}, "values": {"formation_energy_eV_per_atom": -1.9, "energy_above_hull_meV_per_atom": 59, "cohesive_energy_eV_per_atom": 3.39, "band_gap_eV": 0.0, "states_at_fermi_level_per_eV_per_atom": 0.21, "unenhanced_sommerfeld_coefficient_mJ_per_K2_per_mol_of_atoms": 0.49, "density_g_per_cm3": 5.12, "volume_Å3_per_atom": 16.02, "magnetic_order": "ferromagnetic", "kind_of_order_is_decided_in_this_method": false, "net_moment_μB_per_formula_unit": 1.0, "dimensions_of_bonding": 3, "is_polar": false, "nearest_neighbours_Å": {"In–F": 2.07, "Ag–F": 2.2}, "neighbours": {"Ag": "6 F at 2.20 to 2.58 Å [AgF₆ octahedron, uneven bonds, angles 72 to 108°]", "In": "6 F (4 at 2.07 and 2 at 2.12 Å) [InF₆ octahedron, angles 83 to 97°]", "F1": "1 In at 2.12 Å and 2 Ag at 2.20 and 2.30 Å", "F2": "1 In at 2.07 Å and 2 Ag at 2.29 and 2.41 Å", "F3": "1 In at 2.07 Å and 2 Ag at 2.26 and 2.58 Å"}, "shortest_distances_of_other_pairs_Å": {"Ag–In": 3.37, "Ag–Ag": 3.65}, "lowest_mixture_of_other_formulas": [{"formula": "Ag2InF5", "space_group": "Pnma", "share_of_atoms": 0.444, "formation_energy_eV_per_atom": -2.009, "structure_is_from": "Alexandria"}, {"formula": "AgF2", "space_group": "Pbca", "share_of_atoms": 0.333, "formation_energy_eV_per_atom": -1.328, "structure_is_from": "the Materials Project"}, {"formula": "InF3", "space_group": "R-3c", "share_of_atoms": 0.222, "formation_energy_eV_per_atom": -2.804, "structure_is_from": "the Materials Project"}], "energy_above_that_mixture_meV_per_atom": 59}, "notes_on_the_results": {"notes": ["DFT reaches this structure both by itself and after a learned potential has taken the relaxation's first steps. No distortion of lower symmetry was looked for, except any that an order of spins or orbitals brings, so the crystal may be unstable against one.", "The states at the Fermi level are averaged over about 0.1 eV. Its bands overlap so little that this average may be what gives it most of them, so they and the Sommerfeld coefficient are only rough.", "Through its 6 F, Ag shares edges with 1 Ag and 2 In, and corners with 4 Ag (Ag–F–Ag 114 to 141°) and 2 In. Through its 6 F, In shares edges with 4 Ag, and corners with 4 Ag.", "Another structure of this formula, one from Alexandria in space group P4_2/mnm, lies 32 meV per atom below the crystal. That structure has a formation energy of −1.931 eV per atom and 15.1 Å³ per atom, and is listed with 18 atoms in its primitive cell. On its own mesh of k-points, that structure's gap is zero in r²SCAN (a full calculation may find another magnetic order, and a gap that differs by about 1 eV).", "The magnetic order is undecided, since the lowest states are too close to rank with confidence.", "It has no gap, as the valence and conduction bands overlap, by at least 0.14 eV."]}, "run_times": {"relaxation_and_ground_state": ["The learned potential PET-MAD, first guess at the structure, which DFT may not use (18 atoms): 14 s on 4 vCPUs (AMD EPYC).", "r²SCAN single point, 3 runs (18 atoms): from 14 s (90 k-points, light settings) to 18 s (36 k-points, spin-polarised) on 4 vCPUs (AMD EPYC), summing to 50 s.", "r²SCAN single point, 19 runs (spin-polarised): from 8 s (18 atoms, 96 k-points, light settings) to 52 s (18 atoms, 336 k-points) on 16 vCPUs, summing to 6.7 min.", "r²SCAN relaxation, 2 runs (18 atoms, spin-polarised): 17 s (60 k-points, 7 steps) and 76 s (150 k-points, 8 steps) on 16 vCPUs (AMD EPYC).", "r²SCAN single point with band energies, 4 runs (18 atoms, 336 k-points, spin-polarised): from 34 s (bands at 21 k-points) to 52 s (bands at 234 k-points) on 16 vCPUs (AMD EPYC), summing to 2.7 min.", "Together these used 3.0 vCPU-hours."]}}